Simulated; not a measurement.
{"formula": "Ca3Mg4Pd4", "space_group": "Immm", "property": "plasma frequency and Fermi velocity", "method": {"name": "r²SCAN", "program": "The DFT code and BoltzTraP2 26.3.1", "known_error": "In our tests on 28 metals, its plasma frequencies missed the measured ones by 13% in the median and were mostly too high, most of all in the magnets Fe and FeSn, at 1.7 and 2.6 times the measured."}, "notes": ["BoltzTraP2 interpolated the bands from 1110 irreducible k-points. The sums over the Fermi surface are at 300 K, without spin–orbit coupling. The plasma frequency is Drude's, unscreened. All electrons are taken to have one mean free path λ, which isn't calculated. Correlations that make electrons heavier are left out."], "structure": {"cell": {"a": 4.225, "b": 7.854, "c": 14.369}, "sites": [["Ca", "2a", 0, 0, 0], ["Ca", "4j", 0.5, 0, 0.383], ["Mg", "8l", 0, 0.3064, 0.327], ["Pd", "4h", 0, 0.1773, 0.5], ["Pd", "4i", 0, 0, 0.2264]], "relaxed_in": "r²SCAN", "starting_structure": "a calculated one from the Alexandria database"}, "values": {"plasma_frequency_eV": 4.05, "rms_fermi_velocity_1e5_m_per_s": 5.73, "resistivity_times_mean_free_path_1e-16_ohm_m2": 18.8, "lowest_plasma_frequency_eV": 3.56, "highest_plasma_frequency_eV": 4.49, "resistivity_times_mean_free_path_along_best_axis_1e-16_ohm_m2": 15.4, "resistivity_times_mean_free_path_along_worst_axis_1e-16_ohm_m2": 24.2}, "ground_state": {"method": "r²SCAN", "program": "dft", "energy_above_hull_meV_per_atom": 49, "magnetic_order": "none"}, "notes_on_the_results": {"notes": ["The plasma frequency is 4.49 eV along b, 4.04 along a and 3.56 along c, with a root mean square of 4.05. On their own k-mesh, these sums have 0.41 states per eV and atom at the Fermi level.", "The resistivity times λ is 15.4 × 10⁻¹⁶ Ω m² along b, 18.7 along a and 24.2 along c, with a harmonic mean of 18.8."]}, "run_times": {"this_property": ["r²SCAN single point with band energies, 7 runs (11 atoms, 192 k-points): from 11 s (bands at 77 k-points) to 35 s (bands at 1,110 k-points) on 16 vCPUs (AMD EPYC), summing to 2.6 min.", "BoltzTraP2, band interpolation and Boltzmann transport, 4 runs (11 atoms, 5 bands): from 5 s (77 irreducible k-points) to 11 s (1,110 irreducible k-points) on 4 vCPUs (AMD EPYC), summing to 30 s.", "Together these used 44 vCPU-minutes."]}}